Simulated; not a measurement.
{"formula": "CaGaAlS4", "space_group": "Cmcm", "property": "band gap", "method": {"name": "HSE06, without phonons or spin–orbit coupling, but for the values that name the coupling", "program": "dft", "known_error": "In our tests on 150 semiconductors to which it gave 1 to 4 eV, HSE06 missed the measured gap by 0.3 eV on average, and was up to about 1 eV too narrow in ionic ones."}, "notes": ["Coordinates of k are in the reciprocal axes of the conventional cell."], "values": {"band_gap_eV": 2.8, "gap_type": "indirect", "valence_top_at": "Γ", "conduction_bottom_at": "zone-boundary point k = (0, 1, 0)", "least_direct_gap_eV": 2.85, "least_direct_gap_at": "zone-boundary point k = (0, 1, 0)", "band_gap_with_spin_orbit_eV": 2.8}, "structure": {"cell": {"a": 7.548, "b": 11.313, "c": 7.469}, "sites": [["Ca", "4a", 0, 0, 0], ["Ga", "4c", 0, 0.3591, 0.25], ["Al", "4c", 0, 0.6378, 0.25], ["S", "8f", 0, 0.2481, 0.5028], ["S", "8g", 0.2218, 0.5009, 0.25]], "relaxed_in": "r²SCAN", "starting_structure": "a calculated one from the Alexandria database"}, "ground_state": {"method": "r²SCAN", "program": "dft", "energy_above_hull_meV_per_atom": 54, "band_gap_eV": 2.06, "magnetic_order": "none"}, "notes_on_the_results": {"notes": ["Spin–orbit coupling doesn't change the gap in r²SCAN on this structure, and so is taken not to change HSE06's."]}, "run_times": {"this_property": ["HSE06 single point with band energies (14 atoms, 36 k-points, bands at 2 k-points): 21 s on 16 vCPUs (AMD EPYC).", "r²SCAN+SOC single point with band energies (14 atoms, 36 k-points, with a search for the band edges over many further k-points): 15 s on 16 vCPUs (AMD EPYC).", "Together these used 9.6 vCPU-minutes.", "Of these, the runs added for a study of the band edges with spin–orbit coupling (methods run: r²SCAN+SOC) used 4.0 vCPU-minutes.", "A calculation may also rest on runs that weren't added for it."]}}